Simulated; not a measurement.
{"material": "Zn₀.₉₃₇₅Mg₀.₀₆₂₅Se/GaAs₀.₉₃₇₅Sb₀.₀₆₂₅ on GaAs₀.₉₃₇₅Sb₀.₀₆₂₅(110)", "family": "junctions between semiconductors of different families", "design": {"substrate": "GaAs0.9375Sb0.0625", "face": "110", "first": "Zn0.9375Mg0.0625Se", "second": "GaAs0.9375Sb0.0625"}, "junction": "Zn₀.₉₃₇₅Mg₀.₀₆₂₅Se/GaAs₀.₉₃₇₅Sb₀.₀₆₂₅ on GaAs₀.₉₃₇₅Sb₀.₀₆₂₅(110)", "substrate": "GaAs0.9375Sb0.0625", "face": "110", "method": "VASP. Each layer is strained to the substrate's lattice and relaxed in r²SCAN+rVV10. Its band edges are HSE06's, plus the shift that spin–orbit coupling gives the valence edge in r²SCAN. A superlattice of the two, relaxed in r²SCAN, lines them up. An alloy's conduction edge is the centre of its lowest unfolded valley. Its valence edge comes from the centre of its cell's three top levels, split again by the standard three-band formula, with its parents' calculated splitting under this strain and the cell's own strength of spin–orbit coupling.", "check_against_measurements": {"summary": "Against 14 measured junctions between families, the barrier for holes missed by 0.38 eV on average and by up to 0.75. Ten have germanium or its tin alloy as one side, six of them from one laboratory, and all ten steps came out too large in size. Only two join a III–V to a II–VI, and both came out about 0.2 eV too small. The other two, with silicon and copper chloride, came out 0.6 eV too small, and silicon-rich layers were left out of these rules after that was seen. Ten were measured on (001), where the offset depends on the interface's make-up, and all were calculated on (110). Barriers for electrons missed by 0.34 on average, their changes were no better than predicting none, and the gaps weren't scored.", "properties": {"barrier for holes": {"bar": "missed, with values 0.38 eV off on average against a bar of 0.34, though its error in a change is 0.17 where predicting no change has 0.49", "least_change_taken_as_resolved": "0.65 eV"}}, "failed": {"barrier for electrons": "an error in a change of 0.34 eV, against a bar of 0.17 and 0.33 for predicting no change"}}, "limits": "The atoms are at rest and the interfaces abrupt. Each layer is taken as coherent and uniform, whether or not it could be grown so. This method's gaps are mostly too small, by up to about 0.3 eV in cubic III–V compounds, 0.5 in cubic II–VI ones and 0.9 in ZnO, so it can close a narrow gap that is really open. Real interfaces between families mix and dope each other, which is left out. Against the centre of the top levels in cells of 256 atoms, in r²SCAN without spin–orbit coupling, an alloy's valence edge was mostly within 0.04 eV, but up to 0.12 too low in alloys of very unlike anions, whose highest, partly localised level lay up to 0.18 above it. The small cell also mixes the valleys, so the conduction edge can lie 0.3 eV above the cell's lowest level, and is then uncertain by about 0.1.", "definition": "A barrier is the step in energy that a carrier meets in passing from the first layer into the second, as the mean of the superlattice's two interfaces. For electrons it is the second layer's conduction edge less the first's, and for holes the first layer's valence edge less the second's.", "barriers_eV": {"HSE06": {"electrons": -0.116, "holes": -1.112}, "HSE06 with spin–orbit coupling": {"electrons": -0.116, "holes": -1.118}}, "alignment_as_calculated": "of type I, with both carriers in the second layer, though its smaller barrier is near enough to zero for the method's error to change the type", "first_layer": {"material": "Zn0.9375Mg0.0625Se", "cell": "one special quasirandom structure of 32 atoms", "unstrained_a_by_Vegards_law_A": 5.665, "mean_strain_in_plane_percent": 0.26, "strain_along_growth_axis_percent": -0.14, "mean_tensile_stress_in_plane_GPa": 0.4, "mean_bond_lengths_A": {"Mg–Se": 2.533, "Zn–Se": 2.451}, "band_gap_eV": {"HSE06": 2.457, "HSE06 with spin–orbit coupling": 2.342}, "HSE06_valleys_above_conduction_edge_eV": {"Γ": [0.0], "L": [1.22, 1.22, 1.25, 1.25], "X": [1.38, 1.38, 1.38], "Δ": [1.5, 1.5, 1.51]}, "splitting_of_top_two_valence_bands_from_its_parents_under_this_strain_eV": 0.019, "small_cells_own_highest_level_above_the_valence_edge_eV": -0.002, "structure_before_relaxing": {"cell_A": [[8.033, 0.0, 0.0], [0.0, 11.36, 0.0], [0.0, 0.0, 7.999]], "symbols": ["Zn", "Se", "Zn", "Se", "Zn", "Se", "Zn", "Se", "Zn", "Se", "Zn", "Se", "Zn", "Se", "Zn", "Se", "Zn", "Se", "Zn", "Se", "Zn", "Se", "Zn", "Se", "Zn", "Se", "Zn", "Se", "Zn", "Se", "Mg", "Se"], "positions_A": [[0.0, 0.0, 1.0], [0.0, 1.42, 3.0], [2.008, 2.84, 3.0], [2.008, 4.26, 1.0], [0.0, 0.0, 4.999], [0.0, 1.42, 6.999], [2.008, 2.84, 6.999], [2.008, 4.26, 4.999], [0.0, 5.68, 1.0], [0.0, 7.1, 3.0], [2.008, 8.52, 3.0], [2.008, 9.94, 1.0], [0.0, 5.68, 4.999], [0.0, 7.1, 6.999], [2.008, 8.52, 6.999], [2.008, 9.94, 4.999], [4.016, 0.0, 1.0], [4.016, 1.42, 3.0], [6.025, 2.84, 3.0], [6.025, 4.26, 1.0], [4.016, 0.0, 4.999], [4.016, 1.42, 6.999], [6.025, 2.84, 6.999], [6.025, 4.26, 4.999], [4.016, 5.68, 1.0], [4.016, 7.1, 3.0], [6.025, 8.52, 3.0], [6.025, 9.94, 1.0], [4.016, 5.68, 4.999], [4.016, 7.1, 6.999], [6.025, 8.52, 6.999], [6.025, 9.94, 4.999]]}, "structure_after_relaxing": {"cell_A": [[8.033, 0.0, 0.0], [0.0, 11.36, 0.0], [0.0, 0.0, 8.001]], "symbols": ["Zn", "Se", "Zn", "Se", "Zn", "Se", "Zn", "Se", "Zn", "Se", "Zn", "Se", "Zn", "Se", "Zn", "Se", "Zn", "Se", "Zn", "Se", "Zn", "Se", "Zn", "Se", "Zn", "Se", "Zn", "Se", "Zn", "Se", "Mg", "Se"], "positions_A": [[0.014, 0.018, 1.01], [0.007, 1.439, 3.0], [2.008, 2.837, 3.0], [2.008, 4.242, 1.007], [0.014, 0.018, 4.991], [0.001, 1.425, 7.001], [2.008, 2.837, 7.001], [2.008, 4.242, 4.994], [0.014, 5.659, 1.011], [-0.0, 7.1, 3.0], [2.008, 8.519, 3.0], [2.008, 9.942, 1.0], [0.014, 5.659, 4.989], [0.057, 7.046, 7.001], [2.008, 8.515, 7.001], [2.008, 9.942, 5.001], [4.002, 0.018, 1.01], [4.01, 1.439, 3.0], [6.025, 2.841, 3.0], [6.025, 4.262, 1.001], [4.002, 0.018, 4.991], [4.015, 1.425, 7.001], [6.025, 2.84, 7.001], [6.025, 4.262, 4.999], [4.002, 5.659, 1.011], [4.016, 7.1, 3.0], [6.025, 8.524, 3.0], [6.025, 9.997, 1.052], [4.002, 5.659, 4.989], [3.96, 7.046, 7.001], [6.025, 8.513, 7.001], [6.025, 9.997, 4.948]]}}, "second_layer": {"material": "GaAs0.9375Sb0.0625", "cell": "one special quasirandom structure of 32 atoms", "unstrained_a_by_Vegards_law_A": 5.68, "mean_strain_in_plane_percent": 0.0, "strain_along_growth_axis_percent": -0.01, "mean_tensile_stress_in_plane_GPa": -0.0, "mean_bond_lengths_A": {"Ga–As": 2.452, "Ga–Sb": 2.575}, "band_gap_eV": {"HSE06": 1.229, "HSE06 with spin–orbit coupling": 1.107}, "HSE06_valleys_above_conduction_edge_eV": {"Γ": [0.0], "L": [0.39, 0.39, 0.39, 0.39], "Δ": [0.71, 0.71, 0.71], "X": [0.76, 0.76, 0.75]}, "splitting_of_top_two_valence_bands_from_its_parents_under_this_strain_eV": 0.0, "small_cells_own_highest_level_above_the_valence_edge_eV": 0.01, "structure_before_relaxing": {"cell_A": [[8.033, 0.0, 0.0], [0.0, 11.36, 0.0], [0.0, 0.0, 8.033]], "symbols": ["Ga", "As", "Ga", "As", "Ga", "As", "Ga", "As", "Ga", "As", "Ga", "As", "Ga", "As", "Ga", "As", "Ga", "As", "Ga", "As", "Ga", "As", "Ga", "As", "Ga", "As", "Ga", "As", "Ga", "As", "Ga", "Sb"], "positions_A": [[0.0, 0.0, 1.004], [0.0, 1.42, 3.012], [2.008, 2.84, 3.012], [2.008, 4.26, 1.004], [0.0, 0.0, 5.02], [0.0, 1.42, 7.029], [2.008, 2.84, 7.029], [2.008, 4.26, 5.02], [0.0, 5.68, 1.004], [0.0, 7.1, 3.012], [2.008, 8.52, 3.012], [2.008, 9.94, 1.004], [0.0, 5.68, 5.02], [0.0, 7.1, 7.029], [2.008, 8.52, 7.029], [2.008, 9.94, 5.02], [4.016, 0.0, 1.004], [4.016, 1.42, 3.012], [6.025, 2.84, 3.012], [6.025, 4.26, 1.004], [4.016, 0.0, 5.02], [4.016, 1.42, 7.029], [6.025, 2.84, 7.029], [6.025, 4.26, 5.02], [4.016, 5.68, 1.004], [4.016, 7.1, 3.012], [6.025, 8.52, 3.012], [6.025, 9.94, 1.004], [4.016, 5.68, 5.02], [4.016, 7.1, 7.029], [6.025, 8.52, 7.029], [6.025, 9.94, 5.02]]}, "structure_after_relaxing": {"cell_A": [[8.033, 0.0, 0.0], [0.0, 11.36, 0.0], [0.0, 0.0, 8.032]], "symbols": ["Ga", "As", "Ga", "As", "Ga", "As", "Ga", "As", "Ga", "As", "Ga", "As", "Ga", "As", "Ga", "As", "Ga", "As", "Ga", "As", "Ga", "As", "Ga", "As", "Ga", "As", "Ga", "As", "Ga", "As", "Ga", "Sb"], "positions_A": [[0.003, -0.003, 1.004], [0.016, 1.446, 2.995], [2.008, 2.865, 2.994], [2.008, 4.264, 1.004], [0.088, 0.079, 5.02], [0.016, 1.446, 7.045], [2.008, 2.865, 7.045], [2.008, 4.259, 5.02], [0.013, 5.657, 1.004], [0.016, 7.074, 2.997], [2.008, 8.52, 3.008], [2.008, 9.94, 1.004], [0.0, 5.676, 5.02], [0.016, 7.074, 7.043], [2.008, 8.52, 7.032], [2.008, 9.942, 5.02], [4.013, -0.003, 1.004], [4.0, 1.446, 2.995], [6.025, 2.842, 3.012], [6.025, 4.259, 1.004], [3.928, 0.079, 5.02], [4.0, 1.446, 7.045], [6.025, 2.842, 7.028], [6.025, 4.259, 5.02], [4.003, 5.657, 1.004], [4.0, 7.074, 2.997], [6.025, 8.443, 2.927], [6.025, 9.936, 1.004], [4.016, 5.676, 5.02], [4.0, 7.074, 7.043], [6.025, 8.443, 7.113], [6.025, 9.942, 5.02]]}}, "superlattice_before_relaxing": {"cell_A": [[8.033, 0.0, 0.0], [0.0, 11.36, 0.0], [0.0, 0.0, 32.065]], "symbols": ["Zn", "Se", "Zn", "Se", "Zn", "Se", "Zn", "Se", "Zn", "Se", "Zn", "Se", "Zn", "Se", "Zn", "Se", "Zn", "Se", "Zn", "Se", "Zn", "Se", "Zn", "Se", "Zn", "Se", "Zn", "Se", "Zn", "Se", "Mg", "Se", "Zn", "Se", "Zn", "Se", "Zn", "Se", "Zn", "Se", "Zn", "Se", "Zn", "Se", "Zn", "Se", "Zn", "Se", "Zn", "Se", "Zn", "Se", "Zn", "Se", "Zn", "Se", "Zn", "Se", "Zn", "Se", "Zn", "Se", "Mg", "Se", "Ga", "As", "Ga", "As", "Ga", "As", "Ga", "As", "Ga", "As", "Ga", "As", "Ga", "As", "Ga", "As", "Ga", "As", "Ga", "As", "Ga", "As", "Ga", "As", "Ga", "As", "Ga", "As", "Ga", "As", "Ga", "Sb", "Ga", "As", "Ga", "As", "Ga", "As", "Ga", "As", "Ga", "As", "Ga", "As", "Ga", "As", "Ga", "As", "Ga", "As", "Ga", "As", "Ga", "As", "Ga", "As", "Ga", "As", "Ga", "As", "Ga", "As", "Ga", "Sb"], "positions_A": [[0.014, 0.018, 1.01], [0.007, 1.439, 3.0], [2.008, 2.837, 3.0], [2.008, 4.242, 1.007], [0.014, 0.018, 4.991], [0.001, 1.425, 7.001], [2.008, 2.837, 7.001], [2.008, 4.242, 4.994], [0.014, 5.659, 1.011], [8.033, 7.1, 3.0], [2.008, 8.519, 3.0], [2.008, 9.942, 1.0], [0.014, 5.659, 4.989], [0.057, 7.046, 7.001], [2.008, 8.515, 7.001], [2.008, 9.942, 5.001], [4.002, 0.018, 1.01], [4.01, 1.439, 3.0], [6.025, 2.841, 3.0], [6.025, 4.262, 1.001], [4.002, 0.018, 4.991], [4.015, 1.425, 7.001], [6.025, 2.84, 7.001], [6.025, 4.262, 4.999], [4.002, 5.659, 1.011], [4.016, 7.1, 3.0], [6.025, 8.524, 3.0], [6.025, 9.997, 1.052], [4.002, 5.659, 4.989], [3.96, 7.046, 7.001], [6.025, 8.513, 7.001], [6.025, 9.997, 4.948], [0.014, 0.018, 9.01], [0.007, 1.439, 11.001], [2.008, 2.837, 11.001], [2.008, 4.242, 9.008], [0.014, 0.018, 12.991], [0.001, 1.425, 15.001], [2.008, 2.837, 15.001], [2.008, 4.242, 12.994], [0.014, 5.659, 9.012], [8.033, 7.1, 11.001], [2.008, 8.519, 11.001], [2.008, 9.942, 9.0], [0.014, 5.659, 12.99], [0.057, 7.046, 15.001], [2.008, 8.515, 15.001], [2.008, 9.942, 13.001], [4.002, 0.018, 9.01], [4.01, 1.439, 11.001], [6.025, 2.841, 11.001], [6.025, 4.262, 9.002], [4.002, 0.018, 12.991], [4.015, 1.425, 15.001], [6.025, 2.84, 15.001], [6.025, 4.262, 13.0], [4.002, 5.659, 9.012], [4.016, 7.1, 11.001], [6.025, 8.524, 11.001], [6.025, 9.997, 9.053], [4.002, 5.659, 12.99], [3.96, 7.046, 15.001], [6.025, 8.513, 15.001], [6.025, 9.997, 12.949], [0.003, 11.357, 17.005], [0.016, 1.446, 18.996], [2.008, 2.865, 18.995], [2.008, 4.264, 17.005], [0.088, 0.079, 21.021], [0.016, 1.446, 23.046], [2.008, 2.865, 23.047], [2.008, 4.259, 21.021], [0.013, 5.657, 17.005], [0.016, 7.074, 18.998], [2.008, 8.52, 19.009], [2.008, 9.94, 17.005], [0.0, 5.676, 21.021], [0.016, 7.074, 23.044], [2.008, 8.52, 23.033], [2.008, 9.942, 21.021], [4.013, 11.357, 17.005], [4.0, 1.446, 18.996], [6.025, 2.842, 19.013], [6.025, 4.259, 17.005], [3.928, 0.079, 21.021], [4.0, 1.446, 23.046], [6.025, 2.842, 23.029], [6.025, 4.259, 21.021], [4.003, 5.657, 17.005], [4.0, 7.074, 18.998], [6.025, 8.443, 18.928], [6.025, 9.936, 17.005], [4.016, 5.676, 21.021], [4.0, 7.074, 23.044], [6.025, 8.443, 23.114], [6.025, 9.942, 21.021], [0.003, 11.357, 25.037], [0.016, 1.446, 27.028], [2.008, 2.865, 27.027], [2.008, 4.264, 25.037], [0.088, 0.079, 29.053], [0.016, 1.446, 31.078], [2.008, 2.865, 31.078], [2.008, 4.259, 29.053], [0.013, 5.657, 25.037], [0.016, 7.074, 27.03], [2.008, 8.52, 27.041], [2.008, 9.94, 25.037], [0.0, 5.676, 29.053], [0.016, 7.074, 31.076], [2.008, 8.52, 31.065], [2.008, 9.942, 29.053], [4.013, 11.357, 25.037], [4.0, 1.446, 27.028], [6.025, 2.842, 27.045], [6.025, 4.259, 25.037], [3.928, 0.079, 29.053], [4.0, 1.446, 31.078], [6.025, 2.842, 31.061], [6.025, 4.259, 29.053], [4.003, 5.657, 25.037], [4.0, 7.074, 27.03], [6.025, 8.443, 26.96], [6.025, 9.936, 25.037], [4.016, 5.676, 29.053], [4.0, 7.074, 31.076], [6.025, 8.443, 31.146], [6.025, 9.942, 29.053]]}, "superlattice_after_relaxing": {"cell_A": [[8.033, 0.0, 0.0], [0.0, 11.36, 0.0], [0.0, 0.0, 32.065]], "symbols": ["Zn", "Se", "Zn", "Se", "Zn", "Se", "Zn", "Se", "Zn", "Se", "Zn", "Se", "Zn", "Se", "Zn", "Se", "Zn", "Se", "Zn", "Se", "Zn", "Se", "Zn", "Se", "Zn", "Se", "Zn", "Se", "Zn", "Se", "Mg", "Se", "Zn", "Se", "Zn", "Se", "Zn", "Se", "Zn", "Se", "Zn", "Se", "Zn", "Se", "Zn", "Se", "Zn", "Se", "Zn", "Se", "Zn", "Se", "Zn", "Se", "Zn", "Se", "Zn", "Se", "Zn", "Se", "Zn", "Se", "Mg", "Se", "Ga", "As", "Ga", "As", "Ga", "As", "Ga", "As", "Ga", "As", "Ga", "As", "Ga", "As", "Ga", "As", "Ga", "As", "Ga", "As", "Ga", "As", "Ga", "As", "Ga", "As", "Ga", "As", "Ga", "As", "Ga", "Sb", "Ga", "As", "Ga", "As", "Ga", "As", "Ga", "As", "Ga", "As", "Ga", "As", "Ga", "As", "Ga", "As", "Ga", "As", "Ga", "As", "Ga", "As", "Ga", "As", "Ga", "As", "Ga", "As", "Ga", "As", "Ga", "Sb"], "positions_A": [[0.003, -0.005, 0.941], [-0.0, 1.344, 3.003], [2.008, 2.734, 3.004], [2.008, 4.221, 1.049], [0.016, -0.056, 5.003], [0.001, 1.351, 7.009], [2.008, 2.759, 7.002], [2.008, 4.156, 4.99], [0.012, 5.666, 0.981], [8.031, 7.027, 3.031], [2.008, 8.436, 3.009], [2.008, 9.892, 1.01], [0.017, 5.578, 5.005], [0.053, 6.973, 7.009], [2.008, 8.437, 7.002], [2.008, 9.869, 5.004], [4.014, -0.005, 0.941], [4.016, 1.344, 3.003], [6.024, 2.754, 3.003], [6.024, 4.218, 1.013], [4.0, -0.056, 5.002], [4.016, 1.351, 7.009], [6.025, 2.766, 7.002], [6.024, 4.183, 4.997], [4.005, 5.666, 0.981], [4.018, 7.027, 3.031], [6.024, 8.442, 3.014], [6.024, 9.892, 1.039], [3.999, 5.578, 5.005], [3.963, 6.973, 7.009], [6.025, 8.44, 6.989], [6.024, 9.928, 4.947], [0.016, -0.058, 9.015], [0.006, 1.367, 11.002], [2.008, 2.76, 10.987], [2.008, 4.17, 9.002], [0.017, -0.064, 12.984], [-0.003, 1.366, 14.997], [2.008, 2.81, 15.042], [2.008, 4.156, 12.979], [0.016, 5.585, 9.017], [8.032, 7.027, 11.001], [2.008, 8.443, 10.993], [2.008, 9.868, 8.996], [0.018, 5.571, 12.975], [0.065, 6.995, 14.983], [2.008, 8.523, 15.057], [2.008, 9.864, 12.987], [4.0, -0.058, 9.015], [4.01, 1.367, 11.002], [6.025, 2.768, 10.992], [6.025, 4.191, 8.998], [3.999, -0.064, 12.984], [4.019, 1.366, 14.997], [6.025, 2.832, 15.049], [6.025, 4.184, 12.987], [4.0, 5.585, 9.017], [4.017, 7.027, 11.001], [6.025, 8.449, 10.967], [6.025, 9.925, 9.031], [3.998, 5.571, 12.975], [3.952, 6.995, 14.983], [6.025, 8.47, 14.954], [6.025, 9.927, 12.9], [0.002, 11.374, 17.101], [0.021, 1.543, 19.011], [2.008, 2.962, 19.011], [2.008, 4.261, 16.967], [0.084, 0.149, 21.02], [0.016, 1.524, 23.041], [2.008, 2.944, 23.05], [2.008, 4.352, 21.033], [0.02, 5.642, 17.069], [0.016, 7.158, 18.983], [2.008, 8.608, 19.006], [2.008, 9.984, 16.991], [-0.003, 5.763, 21.016], [0.015, 7.156, 23.043], [2.008, 8.6, 23.037], [2.008, 10.017, 21.026], [4.014, 11.374, 17.101], [3.995, 1.544, 19.011], [6.025, 2.932, 19.019], [6.025, 4.286, 16.983], [3.932, 0.149, 21.02], [4.001, 1.524, 23.041], [6.025, 2.922, 23.03], [6.025, 4.343, 21.027], [3.996, 5.642, 17.069], [4.001, 7.158, 18.983], [6.025, 8.537, 18.894], [6.025, 10.017, 16.971], [4.019, 5.764, 21.016], [4.002, 7.156, 23.043], [6.025, 8.525, 23.126], [6.025, 10.005, 21.018], [0.004, 11.438, 25.032], [0.015, 1.522, 27.024], [2.008, 2.94, 27.036], [2.008, 4.34, 25.044], [0.089, 0.168, 29.056], [0.02, 1.491, 31.098], [2.008, 2.887, 31.024], [2.008, 4.349, 29.057], [0.013, 5.736, 25.033], [0.015, 7.155, 27.026], [2.008, 8.601, 27.043], [2.008, 10.02, 25.039], [-0.0, 5.766, 29.053], [0.022, 7.097, 31.105], [2.008, 8.518, 30.998], [2.008, 10.027, 29.057], [4.013, 11.438, 25.032], [4.001, 1.522, 27.024], [6.025, 2.92, 27.046], [6.025, 4.337, 25.039], [3.928, 0.168, 29.056], [3.996, 1.491, 31.098], [6.025, 2.848, 30.99], [6.025, 4.347, 29.052], [4.004, 5.736, 25.033], [4.001, 7.155, 27.026], [6.025, 8.528, 26.978], [6.025, 10.018, 25.049], [4.017, 5.766, 29.053], [3.994, 7.097, 31.105], [6.025, 8.432, 31.105], [6.025, 10.028, 29.082]]}, "run_times": ["r²SCAN+rVV10 relaxation of a strained layer in VASP, 2 runs (32 atoms): 1,202 to 1,442 s each on 16 vCPUs (AMD EPYC).", "r²SCAN and HSE06 levels of a strained layer in VASP, 2 runs (32 atoms): 1,439 to 2,146 s each on 16 vCPUs (AMD EPYC).", "r²SCAN levels of a strained layer, without and with spin–orbit coupling, in VASP, 2 runs (32 atoms): 481 to 529 s each on 16 vCPUs (AMD EPYC).", "r²SCAN relaxation of the superlattice in VASP (128 atoms): 3,828 s on 60 vCPUs (Intel Xeon)."]}